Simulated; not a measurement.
{"formula": "Fe2Pt8In", "space_group": "C2/m", "property": "magnetic ground state among collinear orders", "method": {"name": "r²SCAN", "program": "dft", "known_error": "On metals of V to Ni other than oxides and halides in our tests, it told rightly whether a magnet has a net moment or is an antiferromagnet in 82 of 96, made strong magnets' net moments 14% too large on average, and gave moments to 13 of 22 that have no magnetic order. Its competing phases and elements may have used any of our builds. Put on one zero, their energies agreed within 0.13 meV per atom in nine of ten, but about one magnetic run in fifty ended in another state."}, "notes": ["The moments are spins alone, and a site's is that within a sphere whose radius is about 0.4 of its atom's shortest bond.", "A label such as Pt1 counts that element's sites, in the structure's order.", "The values with spin–orbit coupling rest on a further run, with no atom moved and the spins started along c. All the others leave it out.", "Moments that are too large can reverse the polarisation's sign, as they do in iron.", "r²SCAN puts the magnetic metals Cr, Fe and Co too low in energy beside many of their compounds, so one that has been made can seem unstable, most of all where that element is among its competing phases.", "In our tests r²SCAN made most magnetic metals' net moments too large, a few by over half. A weak moment can be several times too large, and even a large one may not be real."], "caution": "Some of these results are doubtful; see the notes after them.", "values": {"magnetic_order": "ferromagnetic", "kind_of_order_is_decided_in_this_method": true, "net_moment_μB_per_formula_unit": 8.69, "magnetisation_T": 0.6, "site_moments_μB": {"Fe": 3.46, "Pt1": 0.3, "Pt2": 0.26, "Pt3": 0.29, "Pt4": 0.19}, "spin_polarisation_at_fermi_level_percent": -34, "with_spin_orbit": {"sizes_of_spin_moments_μB": {"Fe": 3.44, "Pt": {"from": 0.16, "to": 0.27}}, "net_spin_moment_μB_per_formula_unit": 8.4}, "without_it_on_the_same_k_points": {"sizes_of_spin_moments_μB": {"Fe": 3.46, "Pt": {"from": 0.18, "to": 0.29}}, "net_spin_moment_μB_per_formula_unit": 8.62}, "list_of_orders": [{"order": "parallel spins", "energy_meV_per_magnetic_atom": 0}, {"order": "spins opposed in none of the Fe–Fe pairs at 2.95 Å, none at 4.69 Å and half at 6.07 Å", "energy_meV_per_magnetic_atom": 15.4}, {"order": "spins opposed in none of the Fe–Fe pairs at 2.95 Å, none at 4.69 Å and all at 6.07 Å", "energy_meV_per_magnetic_atom": 31}, {"order": "spins opposed in none of the Fe–Fe pairs at 2.95 Å, all at 4.69 Å and none at 6.07 Å", "energy_meV_per_magnetic_atom": 48}, {"order": "spins opposed in all of the Fe–Fe pairs at 2.95 Å, none at 4.69 Å and none at 6.07 Å", "energy_meV_per_magnetic_atom": 75}]}, "structure": {"cell": {"a": 14.066, "b": 3.961, "c": 6.268, "beta": 106.1}, "sites": [["Fe", "4i", 0.2752, 0, 0.3505], ["Pt", "4i", 0.1008, 0, 0.4647], ["Pt", "4i", 0.1828, 0, 0.9198], ["Pt", "4i", 0.3526, 0, 0.7913], ["Pt", "4i", 0.4523, 0, 0.2782], ["In", "2a", 0, 0, 0]], "relaxed_in": "r²SCAN", "starting_structure": "a calculated one from the Alexandria database"}, "ground_state": {"method": "r²SCAN", "program": "dft", "energy_above_hull_meV_per_atom": 55}, "notes_on_the_results": {"notes": ["By their coarse meshes of k-points, the list's energies can be several meV off.", "The polarisation is averaged over about 0.1 eV, and is negative since it favours the minority spin.", "This is the lowest state found from 14 collinear starts. The list's distances and energies, per Fe, are from rougher runs with fewer k-points, on the structure relaxed from parallel spins. With the two compared states relaxed and with the full k-points, the best other state of short period (spins opposed in none of the pairs at 2.95 Å, none at 4.69 Å and all at 6.07 Å) lies 30 meV per Fe higher. An order that turns over less often, as with two layers up and two down, or unevenly, as with one spin in four, lies closer to parallel spins, at +14.5 meV per Fe with the full k-points, but isn't counted as the best other state. The list leaves out further states, from +74 up."]}}